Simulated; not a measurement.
{"formula": "TiOBr", "space_group": "Pmmn", "property": "orbital make-up of the electronic states", "method": {"name": "r²SCAN+U+rVV10 (U = 1.4 eV on Ti), with Löwdin's projections of the states", "program": "our DFT code", "known_error": "In our tests on eleven compounds of Cr to Ni, VASP's U, which acts on other orbitals than our DFT code's, gave the d states 1 to 9 points more of the valence edge, in one made the lowest empty state another band's, and moved the d states' centre up by up to 0.4 eV and the anion's p down by up to 0.6 in the five where those were compared, while another choice of orbitals often changes a share by 10 to 60% of itself."}, "notes": ["Our DFT code projects the states on free atoms' orbitals, made orthogonal by Löwdin's method, and our own script averages over energy, so counts and shares are approximate.", "A shell's centre is the mean energy of the middle 80% of its filled states, over all its element's atoms, and its marks are the means around their 10% and 90% points. Its count includes its share of the bonds, so a formally empty shell has one too.", "What a shell has below the lowest energy that is counted, as in the 2s bands of N, O and F, is left out, so its count can be short.", "Energies are from the valence-band top, and states are counted down to −12 eV. A shell may have gaps between its marks, so its centre is a mean and needn't be a level. Weight in a distant band can pull a mark far out, and the centre too.", "The U lowers the filled states of the shell that it acts on and raises the empty ones, so these figures depend on its size.", "The shares of the highest filled and the lowest empty state are means over any states that are degenerate with them. Those within 0.3 eV can differ, since a flatter band nearby can outweigh that state.", "The rest of the states lies in shells that aren't named, such as most elements' outer s, or in no orbital, as between the atoms. Most metals' empty p shells aren't projected on, so their neighbours' counts and shares take in part of that weight.", "These states are calculated without spin–orbit coupling, which would split Br 4p.", "The remaining notes are on the crystal's structure and ground state.", "r²SCAN+U+rVV10 can choose the wrong magnetic order, or give one to a crystal that really has none.", "A U can give moments to a compound with one d electron that really has none, as it does the metal SrVO₃, and VO₂, whose ions really pair."], "caution": "The crystal's structure or ground state is in some doubt; see the notes after the results.", "structure": {"origin_choice": 2, "cell": {"a": 3.522, "b": 3.777, "c": 8.505}, "sites": [["Ti", "2a", 0.25, 0.25, 0.1106], ["O", "2b", 0.25, 0.75, 0.0495], ["Br", "2b", 0.25, 0.75, 0.6706]], "relaxed_in": "r²SCAN+U+rVV10 (U = 1.4 eV on Ti)", "starting_structure": "a measured one from the Crystallography Open Database"}, "values": {"filled_shells": {"Ti 3d": {"electrons_per_atom": 2.2, "centre_eV": -2.89, "lower_mark_eV": -5.9, "upper_mark_eV": -0.2}, "O 2p": {"electrons_per_atom": 5.0, "centre_eV": -4.93, "lower_mark_eV": -6.3, "upper_mark_eV": -3.1}, "Br 4p": {"electrons_per_atom": 5.4, "centre_eV": -3.05, "lower_mark_eV": -4.5, "upper_mark_eV": -2.0}}, "shares_within_0.3_eV_of_the_valence_band_top_percent": {"Ti 3d": 81, "Br 4p": 9, "O 2p": 9, "the rest": 2}, "shares_within_0.3_eV_of_the_conduction_band_bottom_percent": {"Ti 3d": 93, "O 2p": 3, "Br 4p": 3, "the rest": 1}, "shares_of_the_highest_filled_state_percent": {"Ti 3d": 73, "O 2p": 13, "Br 4p": 12, "the rest": 1}, "shares_of_the_lowest_empty_state_percent": {"Ti 3d": 97, "Br 4p": 2, "O 2p": 1}}, "ground_state": {"method": "r²SCAN+U+rVV10", "program": "our DFT code", "energy_above_hull_meV_per_atom": 0, "magnetic_order": "antiferromagnetic"}, "notes_on_the_results": {"notes": ["The remaining notes are on the crystal's structure and ground state.", "The electrons with a U may settle in several states, and this is the lowest that a search found in this cell."]}, "run_times": {"this_property": ["Our DFT code, r²SCAN+U+rVV10 single point with density of states (12 atoms, 84 k-points, 840-point k-mesh for the density of states, spin-polarised): 22 s on 16 vCPUs (AMD EPYC)."]}}